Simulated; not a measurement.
{"formula": "Bi6HfO8(PO4)2", "space_group": "C2", "property": "point defect", "of": {"defect": "Pb on Bi's site", "site": ["Bi", "4c", 0.0089, 0, 0.3503]}, "method": {"name": "HSE06 supercell at one k-point, with the atoms held where r²SCAN left them after a search in PBEsol, and corrected for its size", "program": "VASP 6.6.1, with our DFT code for the band gap and the permittivities, and pydefect 0.10.1 for the correction", "known_error": "Only two deep acceptors' levels were checked, which were 0.06 and 0.13 eV deeper than measured; it binds localised holes less deeply than our study in r²SCAN, by up to 2 eV in the widest gaps."}, "notes": ["Spin–orbit coupling is left out, and could move a level in the 6p shell of Pb by half an eV or more, though hardly one in its 6s shell.", "Only the nearest neighbours are listed, so longer bonds may be left out.", "In such a compound of Bi, HSE06's gap may be too wide as well as too narrow, and the levels' depths err with it.", "The remaining notes are on the crystal's structure and ground state.", "With spin–orbit coupling a gap in r²SCAN is usually too narrow, so it needn't be nearer the real one than the gap without."], "values": {"host_band_gap_eV": 4.11, "stable_charges": [1, -1], "further_charges_may_be_stable": true, "transition_levels": [{"charges": "+1/-1", "above_valence_band_eV": 0.77, "below_conduction_band_eV": 3.34}]}, "structure": {"cell": {"a": 15.581, "b": 5.458, "c": 11.429, "beta": 132.78}, "sites": [["Bi", "4c", 0.0089, 0, 0.3503], ["Bi", "4c", 0.1654, 0.4974, 0.6786], ["Bi", "4c", 0.1799, 0.5556, 0.0174], ["Hf", "2a", 0, 0.9827, 0], ["P", "4c", 0.1326, 0.4794, 0.2774], ["O", "2b", 0, 0.2493, 0.5], ["O", "2b", 0, 0.7638, 0.5], ["O", "4c", 0.0507, 0.6972, 0.166], ["O", "4c", 0.0683, 0.2427, 0.172], ["O", "4c", 0.1383, 0.4644, 0.4144], ["O", "4c", 0.1465, 0.7367, 0.8189], ["O", "4c", 0.1474, 0.2304, 0.8142], ["O", "4c", 0.1529, 0.9294, 0.058], ["O", "4c", 0.2486, 0.5017, 0.318]], "relaxed_in": "r²SCAN", "starting_structure": "a guess, made by putting other elements into another crystal's structure, and relaxing or resizing it with learned potentials"}, "ground_state": {"method": "r²SCAN", "program": "our DFT code", "energy_above_hull_meV_per_atom": 0, "magnetic_order": "none"}, "notes_on_the_results": {"notes": ["Charges from +1 to −1 were calculated, in a supercell of 75 atoms whose images lie 11.3 Å apart. There, at one mean-value k-point, away from Γ, VASP relaxed eleven defect structures with PBEsol, and then, with r²SCAN, the best at each charge that the defect held. A relaxation stops, often at its first step in the second functional, once it is predicted to gain under 4 meV more in the first or 8 meV in the second, and that gain is counted. One that runs out of steps may have up to 50 meV left. The size correction (after Kumagai and Oba) uses a static permittivity of 19 to 47 by axis. Of three sites it is on the one that is lowest at a charge of −1, by 0.02 and 0.15 eV in PBEsol. Its other charges were started only there, and on another site its levels may differ.", "VASP then ran HSE06 on four of the defect's structures and on the perfect cell, with the atoms held. Those are the states that were stable in r²SCAN or might become so, and the hybrid hasn't tested any other charge. The valence-band top is the perfect cell's highest level, moved by r²SCAN's step from its k-point to the true top, and the gap of 4.1 eV is HSE06's by our DFT code. These values leave out spin–orbit coupling, which narrows the ground state's gap by 0.35 eV.", "As the Fermi level rises through the gap, the defect's charge goes from +1 to −1. (+1/−1) lies 0.77 eV above the valence-band top and 3.34 eV below the conduction-band bottom. It takes more than one electron at once, but there the charge 0 lies 0.09 eV higher, so near that a negative U isn't shown.", "Counting from the valence-band top, the study from r²SCAN's energies, in the same gap, has (+1/0) at 0.71 eV; (0/−1) at 0.84 eV. That study's energy at a charge of 0 isn't plain r²SCAN's, whose self-interaction tends to spread a carrier. The trapped hole's energy is taken from its orbital, as calculated in the same structure without that carrier.", "At a charge of −1, it has 4 O at 2.40 to 2.50 Å, where Bi had 4 O at 2.20 to 2.30 Å. At a charge of +1, it has 5 O at 2.11 to 2.28 Å, where Bi had 4 O at 2.20 to 2.30 Å, and one O atom has moved 0.7 Å towards the defect's site.", "With self-interaction taken out, the study in r²SCAN traps a hole 0.84 eV from the valence-band top, at a charge of 0. Methods can differ by half an eV or more on such a carrier, even on one structure.", "The remaining notes are on the crystal's structure and ground state.", "Without spin–orbit coupling, a wide gap in r²SCAN of an oxide of Bi is typically within about 10% of the measured edge of absorption."]}, "run_times": {"this_property": ["Our DFT code, r²SCAN single point (25 atoms, 24 k-points): 18 s on 4 vCPUs (AMD EPYC).", "Our DFT code, HSE06 single point with band energies (25 atoms, 24 k-points, bands at 1 k-point): 2.7 min on 16 vCPUs (AMD EPYC).", "Our DFT code, r²SCAN single point with band energies (25 atoms, 72 k-points, bands at 4 k-points): 15 s on 16 vCPUs (AMD EPYC).", "Our DFT code, r²SCAN DFPT Γ-point phonons, permittivity and Born charges with their ground state (25 atoms, 24 k-points, further k-points of its own for the field's response): 1.8 min on 16 vCPUs (AMD EPYC).", "Our DFT code, r²SCAN DFPT Γ-point phonons with their ground state (25 atoms, 120 k-points): 4.3 min on 16 vCPUs (AMD EPYC).", "pydefect, finite-size charge corrections, 21 runs: 2 to 4 s each on 4 vCPUs, summing to 53 s.", "Its runs, timed or not, include those on the perfect crystal, and the semilocal search for the defect's structures."]}}